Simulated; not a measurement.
{"step": "Mo(CH2CHCH2)Cp(CO)2* + O* → Mo(CH2CHCH2)Cp(CO)* + CO2*", "covered_by": "O*, 8 in the cell, or 4.6 a nm²", "abbreviations": {"Cp": "cyclopentadienyl, C5H5"}, "face": "Mo(110)", "about": "Part of a network of reactions for the thermal atomic layer deposition of Mo on itself. The slab was cut from the crystal at rev-vdW-DF2's lattice (a = 3.149 Å), and is 6.7 Å thick, with its lowest 50% of atoms held. In rev-vdW-DF2's tests of this slab with Cl, CO and an adatom, a finer k-mesh than the energies' moved an energy of adsorption by up to 0.03 eV (1.5%), a wider cell (where the site was the same) by 0.02 eV (0.8%), and more held layers by 0.02 eV (0.9%), where the percentages are of those energies' mean size. ", "method": "Plane-wave PAW DFT in our DFT code. rev-vdW-DF2 made the structures and vibrations, from starts that learned potentials proposed, and r²SCAN+rVV10, optB88-vdW and RPBE are single points on those structures. optB88-vdW is close kin to rev-vdW-DF2, so their agreement shows little. RPBE has no dispersion, so it binds large fragments too weakly, to the slab and to each other. A star marks what is adsorbed. Energies are electronic, with no zero-point energy unless they say so. PET-MAD ran with D3 dispersion. The slab is Mo100, with its lowest 50 atoms held, in a cell of 1.75 nm² by 25 Å, with a dipole correction. Its k-mesh is 2×2 shifted for structures and 3×3 for energies, which are extrapolated from a Gaussian smearing of 0.2 eV. Each energy had a search for lower electronic states. rev-vdW-DF2's also tested for a magnet, and the other methods have spin only where it found one. In a bond or a structure the slab's atoms are marked (s) and the layer's (l), and z is from the slab's highest atom under the layer alone. Atoms count as bonded within 1.22 times the sum of their covalent radii plus 0.1 Å, and hollows of different stacking aren't told apart. Wavenumbers are with the slab held still, so by the reduced mass the stretch of a bond to one of its atoms is too low, by up to about half where that atom is much the lighter. The layer is held still too, so the stretch of a heavy atom's bond to one of its light atoms can be several times too low. The layer's copies are spectators, and whatever the equation names is added to them. Every structure has that same count, which stay whole on the slab but are arranged anew, and its energy is taken against the layer alone, as its own search arranged it, which needn't be the lowest way. What is added can squeeze the spectators into the rest of a small cell, which can cost more than on a wide face at this coverage. Only a metal atom that is added, bare or in a complex, may bond to spectators, and not if one of its ligands is their like. Any other bond to one counts as another species, and so as another step. Whether such a layer would form, or last at a process's temperature, isn't tested here. Each reactant and product is at its lowest found, in a cell of its own with the whole layer. But Mo(CH2CHCH2)Cp(CO)2* was sought by landing the free molecule, so a lower form may lie behind a barrier. A path may pass through such a form, and the values still count from the given one.", "the_layer_alone_in_rev-vdW-DF2": {"copies_by_their_bonds": {"O to 3 Mo": 8}}, "search": "The learned potential PET-MAD began 18 scans and 40 guesses with the bonds half made, tried tops in 112 further arrangements of the spectators, and refined the lowest. DFT tried 2 of its lowest paths, and a lower one may exist. Moves between sites, of the spectators too, are taken to be faster than the step.", "known_errors": ["Against 15 barriers of small molecules on Ru, Rh, Ir and NiAl, derived from measurements (three are those of functionals that match molecular beams, one of them RPBE), the mean absolute error was 0.41 eV (46% of the mean size) in rev-vdW-DF2, 0.50 (55%) in r²SCAN+rVV10, 0.35 (39%) in optB88-vdW and 0.16 (18%) in RPBE. On average rev-vdW-DF2 put the 7 from the gas 0.56 eV (77%) too low, the 5 splittings on the surface 0.29 eV (31%) too low and the 3 recombinations 0.28 eV (22%) too high. In rev-vdW-DF2, 29 differences between them of over 0.2 eV (0.87 on average) were 58% off, and 86% had the right sign. So rev-vdW-DF2 missed our pass mark (0.2 eV and 25%, with differences under 50% off and 85% right in sign). RPBE met it. Trends between faces are barely tested. No measured case had a halogen, a precursor or a large ligand, or was on Mo or a silicide.", "In all 26 whole reactions that were checked against tabulated enthalpies (of metal halides, carbonyls and RuO₄), all four methods put the way from the gaseous precursor to the film too far uphill, by a mean 1.6 to 1.9 eV a molecule (47% to 57% of the mean size). Their spread doesn't show this error, and how it's shared among the steps is unknown.", "That check is of clean faces. Among spectators only two values were checked, water's binding among O on Ru and CO's barrier to burning among O on Rh (with 0.44 of a layer, against the measured 0.5), and the mean absolute error was 0.18 eV (20% of the mean size) in rev-vdW-DF2, 0.33 (37%) in r²SCAN+rVV10, 0.18 (21%) in optB88-vdW and 0.27 (30%) in RPBE. These are too few for a pass.", "A lower arrangement may exist. A fragment that is no step's reactant has seldom had such a start.", "Of 161 random states and tops on covered faces, a search twice as long from another seed found one lower by over 0.1 eV for 29 (18%), by 1.12 eV at most, and only a higher one for 25. It found one for 1 of the 2 that had none.", "In 14 random cases with no spin in the narrower cells, VASP's r²SCAN+rVV10 gave the saddles' heights over their two ends within 0.008 eV of this program's on average (1.0% of their mean size), and 0.04 eV at worst."], "outcome": "The top is a saddle that was converged on DFT's forces, with a negative curvature along its mode. DFT relaxations from its two sides gave the structures before and after it. Those could stop at 0.05 eV/Å, so either may be a shelf and no true minimum.", "top_above_the_reactants_eV": {"covered": {"rev-vdW-DF2": 2.59, "r²SCAN+rVV10": 2.73, "optB88-vdW": 2.64, "RPBE": 2.61, "range": "0.14 eV, 5% of their mean size (0.14 eV without RPBE)"}, "clean": {"rev-vdW-DF2": 1.89, "r²SCAN+rVV10": 1.96, "optB88-vdW": 1.88, "RPBE": 1.85}}, "rise_of_the_top_from_the_clean_face_eV": {"rev-vdW-DF2": 1.26, "r²SCAN+rVV10": 1.26, "optB88-vdW": 1.34, "RPBE": 1.55, "range": "0.29 eV, 21% of their mean size (0.08 eV without RPBE)", "signs": "agree"}, "rates": {"about": "By transition-state theory, at kT/h over the highest in free energy of the top and the two sides, with no tunnelling, diffusion or count of equivalent paths. Where two fragments meet, a constant is per site, and is to be multiplied by both coverages. The adsorbate's atoms vibrate harmonically on a rigid slab, with imaginary modes and those under 50 cm⁻¹ raised to that, which understates the entropy of what is loosely bound. They leave out the layer's own vibrations and the entropy of its arrangements. The products apart have no energy here, so no rise to them is counted.", "°C": [200, 300, 400], "forward": {"rev-vdW-DF2_zero_point_change_to_the_top_eV": -0.02, "rev-vdW-DF2_prefactor_over_the_top_at_300_°C_per_s": "9.1e+12", "log10_rate_constant_per_s": {"rev-vdW-DF2": [-14.4, -9.6, -6.2], "r²SCAN+rVV10": [-15.9, -10.8, -7.3], "optB88-vdW": [-14.9, -10.0, -6.6], "RPBE": [-14.7, -9.8, -6.4], "range": [1.5, 1.2, 1.1], "range_without_RPBE": [1.5, 1.2, 1.1]}}}, "in_rev-vdW-DF2": {"apart": {"Mo(CH2CHCH2)Cp(CO)2*": "Mo to 4 Mo; C to 2 Mo; C to 1 Mo; C to 3 Mo (×3); O to 2 Mo (×2)", "O*": "O to 3 Mo"}, "along_the_path": {"before": {"eV_against_the_top_on_the_structures_mesh": -1.91, "parting_Mo1–C22_Å": 2.12, "forming_C22–O24_Å": 3.93, "bonded": "Mo to 4 Mo; C to 2 Mo; C to 1 Mo; C to 3 Mo (×3); O to 2 Mo (×2); O to 3 Mo"}, "top": {"eV_against_the_top_on_the_structures_mesh": 0.0, "parting_Mo1–C22_Å": 4.78, "forming_C22–O24_Å": 1.72, "bonded": "Mo to 4 Mo; C to 2 Mo (×2); C to 1 Mo; C to 3 Mo (×2); O to 2 Mo (×2); O to 1 Mo"}, "after": {"eV_against_the_top_on_the_structures_mesh": -0.33, "parting_Mo1–C22_Å": 5.21, "forming_C22–O24_Å": 1.37, "bonded": "Mo to 4 Mo; C to 2 Mo; C to 1 Mo; C to 3 Mo (×3); O to 2 Mo (×2); O to 1 Mo"}}, "at_the_top": {"bonds_to_the_slab_Å": {"Mo1–Mo(s)": [2.61, 2.86, 3.01, 3.34], "C2–Mo(s)": [2.35, 2.38], "C5–Mo(s)": [2.16], "C7–Mo(s)": [2.31, 2.37, 2.46], "C20–Mo(s)": [2.1, 2.45, 2.5], "O21–Mo(s)": [2.17, 2.24], "C22–Mo(s)": [2.07, 2.31], "O23–Mo(s)": [2.37], "O24–Mo(s)": [2.06, 2.09]}, "own_bonds_Å": {"Mo1–C5": 2.43, "C2–C5": 1.48, "C5–C7": 1.5, "Mo1–C10": 2.39, "Mo1–C12": 2.39, "C10–C12": 1.42, "Mo1–C14": 2.35, "C12–C14": 1.43, "Mo1–C16": 2.33, "C14–C16": 1.43, "Mo1–C18": 2.35, "C10–C18": 1.43, "C16–C18": 1.42, "Mo1–C20": 1.97, "C20–O21": 1.32, "C22–O23": 1.23, "C22–O24": 1.72}, "bader_charge_e": -3.04, "bader_charges_e": {"Mo1": 0.9, "C2": -0.36, "C5": -0.33, "C7": -0.44, "C10": -0.14, "C12": -0.12, "C14": -0.11, "C16": -0.1, "C18": -0.14, "C20": -0.12, "O21": -1.08, "C22": 0.6, "O23": -1.14, "O24": -0.95}, "work_function_eV": {"the_layer_alone": 5.01, "with_it": 4.56}, "wavenumbers_cm-1": "371i 76 86 104 117 127 143 168 173 177 219 252 259 282 310 313 323 326 330 347 355 378 422 432 440 471 487 562 576 591 598 600 622 716 792 805 814 823 837 891 916 920 960 996 998 1006 1045 1054 1057 1099 1112 1156 1187 1205 1247 1274 1338 1349 1355 1410 1420 1513 2596 2680 2732 2910 3010 3129 3141 3150 3161 3173", "to_the_nearest_spectators_Å": ["H8–O(l) 2.30", "O21–O(l) 2.58", "O21–O(l) 2.70"], "structure_Å": "Mo1 0.00 0.00 2.15; C2 -0.11 -3.11 1.92; H3 -0.44 -4.18 2.07; H4 0.84 -2.94 2.44; C5 -1.18 -2.12 2.21; H6 -1.27 -1.65 3.20; C7 -2.50 -2.57 1.64; H8 -2.68 -3.62 2.01; H9 -3.35 -1.95 2.04; C10 0.70 -0.77 4.30; H11 0.53 -1.80 4.63; C12 1.86 -0.31 3.63; H13 2.73 -0.90 3.36; C14 1.69 1.09 3.38; H15 2.42 1.75 2.92; C16 0.42 1.48 3.91; H17 0.01 2.48 3.89; C18 -0.20 0.33 4.47; H19 -1.17 0.30 4.96; C20 -0.74 1.69 1.44; O21 -1.01 2.96 1.70; C22 4.72 -0.41 1.52; O23 4.37 0.54 2.21; O24 6.44 -0.52 1.38; Mo(s) -0.87 -1.79 0.10; Mo(s) -1.78 0.78 -0.14; Mo(s) 1.88 -1.65 -0.06; Mo(s) 1.04 0.92 -0.05; Mo(s) 0.08 -4.31 -0.09; Mo(s) -2.71 -4.35 -0.05; Mo(s) -3.67 -1.69 -0.15; Mo(s) 0.26 3.48 0.01; Mo(s) -2.49 3.43 0.08; Mo(s) 4.55 -1.69 -0.10; Mo(s) 3.72 0.98 -0.03; Mo(s) 7.36 -1.70 -0.08; Mo(s) 6.53 0.93 -0.08; O(l) -4.16 -5.17 1.16; O(l) -2.30 5.13 1.19; O(l) 0.51 5.12 1.19"}}, "notes": ["Some of the clean face's values are from a cell of another width."], "doubts": ["Some of these results are doubtful; see the notes after them."], "notes_on_the_results": {"doubts": ["On PET-MAD 19 of 112 starts of Mo(CH2CHCH2)Cp(CO)2* on the clean face broke up, so it may split as it lands. Its state is only the lowest that stayed whole."]}, "run_times": ["a search for a fragment's layers with the learned potential PET-MAD (137 atoms): 3,365 s on 16 vCPUs (AMD EPYC).", "anneals by molecular dynamics, and relaxations with a learned potential, and not DFT (108 atoms): 168 s on one shared H100.", "relaxations with a learned potential, and not DFT (108 atoms): 2 s on one shared H100.", "rev-vdW-DF2 relaxation of a slab in our DFT code, 4 runs (108 atoms): 84 to 111 s each on 16 vCPUs (AMD EPYC).", "rev-vdW-DF2 single point on a slab in our DFT code, with a search for lower electronic states, 4 runs (108 to 132 atoms): 52 to 885 s each on 16 vCPUs (AMD EPYC, Intel Xeon).", "a search for a fragment's poses with the learned potential PET-MAD (123 atoms): 1,533 s on 16 vCPUs (AMD EPYC).", "a search for a step's saddles with the learned potential PET-MAD, 2 runs (124 to 132 atoms): 4,098 to 6,609 s each on 16 vCPUs (AMD EPYC, Intel Xeon).", "a search for a fragment's poses among spectators with the learned potential PET-MAD (131 atoms): 1,459 s on 16 vCPUs (AMD EPYC).", "rev-vdW-DF2 search for a saddle and its ends in our DFT code, with the learned potential PET-MAD choosing the steps (132 atoms): 4,166 s on 16 vCPUs (Intel Xeon).", "r²SCAN+rVV10 single point on a slab in our DFT code, with a search for lower electronic states, 2 runs (108 to 132 atoms): 346 to 391 s each on 16 vCPUs (AMD EPYC).", "optB88-vdW single point on a slab in our DFT code, with a search for lower electronic states, 2 runs (108 to 132 atoms): 77 to 196 s each on 16 vCPUs (AMD EPYC, Intel Xeon).", "RPBE single point on a slab in our DFT code, with a search for lower electronic states, 2 runs (108 to 132 atoms): 122 to 194 s each on 16 vCPUs (AMD EPYC, Intel Xeon).", "rev-vdW-DF2 force constants of an adsorbate by finite differences in our DFT code, 4 runs (132 atoms): 1,446 to 3,112 s each on 16 vCPUs (AMD EPYC, Intel Xeon)."]}